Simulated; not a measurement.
{"formula": "HoAsO4", "space_group": "I4_1/amd", "property": "Bader charges", "method": {"name": "r²SCAN, with Bader's analysis of the density", "program": "our DFT code", "known_error": "In our tests on ten compounds of lanthanides with 4f in the core, our DFT code's charge on the lanthanide was 0.03 to 0.08 e higher than VASP's, and no other element's differed by more."}, "notes": ["A Bader charge is not an oxidation state: in a salt it's usually smaller, and in an alloy it also counts how the atoms share the space.", "Our own script averages the atoms' charges, and gives any maximum of the density on a bond between two like atoms of a non-metal or metalloid to those atoms.", "The remaining notes are on the crystal's structure and ground state.", "Ho is calculated as trivalent, with its 4f electrons held in the core, so their moment and levels are left out. Its PAW file is pslibrary's, regenerated with an added f projector that was set by agreement with VASP.", "The gap in r²SCAN is usually too narrow, but the 4f levels that are left out, above all Pr's and Tb's, can really lie inside a wide gap, and make the real one narrower still."], "caution": "The crystal's structure or ground state is in some doubt; see the notes after the results.", "values": {"mean_charges_e": {"Ho": 2.31, "As": 2.85, "O": -1.29}, "mean_basin_volumes_Å3": {"Ho": 12.4, "As": 7.6, "O": 14.3}}, "structure": {"origin_choice": 2, "cell": {"a": 7.027, "c": 6.264}, "sites": [["Ho", "4a", 0, 0.75, 0.125], ["As", "4b", 0, 0.25, 0.375], ["O", "16h", 0, 0.068, 0.1995]], "relaxed_in": "r²SCAN", "starting_structure": "a calculated one from the Materials Project"}, "ground_state": {"method": "r²SCAN", "program": "our DFT code", "energy_above_hull_meV_per_atom": 0, "magnetic_order_without_4f_moments": "none"}, "notes_on_the_results": {"notes": ["The remaining notes are on the crystal's structure and ground state.", "Only estimates put some other structures of this formula higher, so one may still be lower. They rest partly on a stored DFT result in our DFT code's r²SCAN+rVV10, shifted by a fit to the scale of our DFT code's r²SCAN, and partly on a structure that a learned potential relaxed, and DFT didn't."]}, "run_times": {"this_property": ["Our DFT code, r²SCAN single point with Bader charges (12 atoms, 256 k-points): 13 s on 4 vCPUs (AMD EPYC)."]}}